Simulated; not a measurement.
{"formula": "Y2CoAu", "space_group": "Amm2", "property": "magnetocrystalline anisotropy and orbital moments", "method": {"name": "r²SCAN with spin–orbit coupling, in the projected form, by second variation, summed by tetrahedra", "program": "dft", "known_error": "On 20 ferromagnetic metals in our tests, given their measured structures and orders, it had the measured easy direction for 16 and the anisotropy constant within a factor of two for 10, but another order can reverse its sign. r²SCAN has no unique form for spins that can tilt. On 60 random magnets with small cells, in the DFT code but with smearing, older PAW data and coarser k-meshes, the spin–orbit part in its multicollinear form, which we trust less, differed from the projected form's by a median of 21%, and had the other sign for 6. In the projected form, second variation came within 10% of self-consistent runs for 56 of the 58 of those that had both."}, "notes": ["The anisotropy is for 0 K, and includes the dipolar energy. We haven't tested the orbital moments against measurements.", "An element's sites are numbered as they come in the structure.", "The remaining notes are on the crystal's structure and ground state.", "r²SCAN puts the magnetic metals Cr, Fe and Co too low in energy beside many of their compounds, so one that has been made can seem unstable, most of all where that element is among its competing phases.", "r²SCAN can give a metal moments that are too large, or that the real one lacks, and can choose the wrong order."], "caution": "Some of these results are doubtful; see the notes after them.", "structure": {"cell": {"a": 4.512, "b": 3.792, "c": 10.465}, "sites": [["Y", "2a", 0, 0, 0], ["Y", "2b", 0.5, 0, 0.2829], ["Co", "2a", 0, 0, 0.7189], ["Au", "2b", 0.5, 0, 0.5667]], "relaxed_in": "r²SCAN", "starting_structure": "a calculated one from the Open Quantum Materials Database"}, "values": {"anisotropy_constant_MJ_per_m3": 0.25, "anisotropy_energy_meV_per_magnetic_atom": 0.14, "easy_axis": "a", "hard_axis": "b", "direction_is_clear_of_the_k_point_error": true, "orbital_moments_μB": {"spins along a": {"Y1": 0.001, "Y2": 0.014, "Co": 0.066, "Au": -0.012}, "spins along c": {"Y1": 0.004, "Y2": -0.012, "Co": 0.105, "Au": -0.016}}}, "ground_state": {"method": "r²SCAN", "program": "dft", "energy_above_hull_meV_per_atom": 106, "magnetic_order": "antiferromagnetic"}, "notes_on_the_results": {"notes": ["In the calculated order, spins are parallel out to 4.51 Å, and opposed in all of the Co–Co pairs at 5.57 Å and in none at 5.89 Å. The real crystal's pattern can be another.", "Spin–orbit coupling is added to the collinear state by second variation. In r²SCAN the spin moments within atomic spheres are Y1 ±0.05, Y2 ±0.20, Co ±1.49 μB.", "The easiest direction is a. Spins along c cost 0.138 meV per magnetic atom more, and along b, the hardest, 0.248. The barrier between the first two is K = 0.247 MJ/m³, to within about 0.121 from the k-points and how they are summed.", "In meV per magnetic atom, the energy along c less that along a is made of +0.032 from spin–orbit coupling in second variation with smearing, +0.107 from removing the smearing and +0.000 from the dipolar fields between the atoms (without a sample's shape). Half the change in each element's spin–orbit energy is Y +0.064, Co −0.268, Au +0.721. That splits what two elements cause together equally between them, and would add up to the first part if second order were exact. Here the shares add up to +0.516, which is far from it, so they are at best a rough guide to which element causes the anisotropy.", "Orbital moments are means over a site's atoms, projected on orthogonalised (Löwdin) atomic orbitals, in second variation, and positive where parallel to the atom's spin.", "The elements' parts add up to far more than the first part, as second order isn't enough, so second variation may be far off a self-consistent result.", "The dipolar part is summed over the spin density of the run without spin–orbit coupling. It leaves out each atom's field on itself, taking an atom to be all the points that lie nearest to it. With touching spheres as the atoms, it would be +0.001 meV per magnetic atom, in place of +0.000.", "In its projected form, r²SCAN sees the spin density only along the direction that is being tested, so a tilt of the spins away from that direction has no exchange field.", "By the DFT code's own check, second variation's spin–orbit part may be off even in sign, through terms of higher order in the coupling or too coarse a k-mesh.", "The finest k-mesh has 5,400 points. The directions' energies are summed on it by tetrahedra, which have no smearing but converge more slowly with the k-mesh. The density, the spin and orbital moments and the elements' shares have a Gaussian smearing of 0.1 eV. The PAW data and the cutoff, of 561 eV, are the defaults of the DFT code."]}, "run_times": {"this_property": ["r²SCAN single point (8 atoms, 200 k-points, spin-polarised): 40 s on 4 vCPUs (Intel Xeon).", "NumPy and SciPy, dipolar sum over the spin density: 4 s on 4 vCPUs (Intel Xeon).", "r²SCAN single point with force-theorem magnetic anisotropy, continued from the converged state, 2 runs (8 atoms, 200 k-points, spin-polarised): 7.0 min (1,600-point k-mesh for the non-self-consistent bands) and 21 min (5,400-point k-mesh for the non-self-consistent bands) on 4 vCPUs (Intel Xeon).", "Together these used 1.9 vCPU-hours."]}}